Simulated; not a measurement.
{"formula": "KAgSn2Cl6", "space_group": "P1", "property": "refractive index and optical absorption", "method": {"name": "r²SCAN+rVV10 by independent particles, moved to HSE06's gap, without excitons, local fields, phonons or spin–orbit coupling", "program": "dft", "known_error": "In our tests on 54 crystals with direct gaps over 1.2 eV, it missed the refractive index measured below the gap by 3% on average, while Abbe numbers were about a quarter too high, and absorption near the edge was often only half the measured."}, "notes": ["The onsets share the error of HSE06's gap. In our tests on 80 compounds of Cu or Ag, HSE06 missed the measured gap by 0.35 eV on average, and was usually too narrow.", "If this is a halide perovskite, its gap with the coupling is far too narrow: in our tests by 0.5 eV with germanium, and in static cubic cells by 1.1 to 2.1 with tin and 1.5 with lead.", "Coordinates of k are in the reciprocal axes of the conventional cell.", "The remaining notes are on the crystal's structure and ground state.", "r²SCAN+rVV10 puts Cu's and Ag's filled d levels too high, so such a compound's gap is typically 1 to 2 eV too narrow, and can close."], "caution": "Some of these results are doubtful; see the notes after them.", "structure": {"cell": {"a": 6.336, "b": 8.142, "c": 6.573, "alpha": 91.6, "beta": 109.6, "gamma": 117.46}, "sites": [["K", "1a", 0, 0, 0], ["Ag", "1a", 0.0768, 0.5093, 0.5968], ["Sn", "1a", 0.4852, 0.2328, 0.6686], ["Sn", "1a", 0.4738, 0.702, 0.2488], ["Cl", "1a", 0.1861, 0.786, 0.3762], ["Cl", "1a", 0.4057, 0.8831, 0.9488], ["Cl", "1a", 0.5785, 0.575, 0.7708], ["Cl", "1a", 0.5709, 0.3189, 0.3217], ["Cl", "1a", 1.0578, 0.4049, 0.9869], ["Cl", "1a", 0.9989, 0.1332, 0.4912]], "relaxed_in": "r²SCAN+rVV10", "starting_structure": "a calculated one from the Alexandria database"}, "values": {"refractive_index_at_long_wavelengths": 1.98, "electronic_permittivity": 3.93, "refractive_index_at_589_nm": 2.06, "refractive_index_at_589_nm_by_polarisation": {"at 39° from a": 2.01, "at 42° from c": 2.06, "at 54° from a": 2.1}, "birefringence_at_long_wavelengths": 0.075, "birefringence_at_589_nm": 0.093, "abbe_number": 18, "onset_of_direct_absorption_at_1_per_μm_eV": 3.77, "onset_above_band_gap_eV": 0.01, "onset_of_direct_absorption_at_10_per_μm_eV": 4.18, "direct_absorption_at_589_nm_per_μm": 0, "efficiency_of_an_ideal_solar_cell_0.5_μm_thick_by_direct_absorption_percent": 0.3}, "ground_state": {"method": "r²SCAN+rVV10", "program": "dft", "energy_above_hull_meV_per_atom": 55, "magnetic_order": "none"}, "notes_on_the_results": {"notes": ["Every transition is moved up by 0.52 eV, which makes the least direct gap 3.77 eV, as in HSE06. That is also its band gap, to within 0.02 eV.", "The transition across r²SCAN+rVV10's least direct gap, at the zone-boundary point k = (−0.5, 0.5, 0.5), is allowed: its Kane energy 2|p|²/m is 1.66 eV, as a mean over polarisations.", "Some polarisation reaches 1 per μm at 3.77 eV, and at 4.12 eV all of them do, a spread of 0.35 eV. The first polarisation lies at 41° from a and the last at 16° from b, 90° apart.", "Up to 11 eV, the mean ε₂, smoothed by 0.1 eV, has peaks of 4.3 at 4.9 eV and 3.9 at 7.5 eV.", "Spin–orbit coupling, which is left out, narrows the least direct gap by 0.06 eV, and may move the onsets by as much.", "The remaining notes are on the crystal's structure and ground state.", "The crystal's relaxation moved far from the starting structure."]}, "run_times": {"this_property": ["HSE06 single point with band energies (10 atoms, 3×3×3 k-mesh, bands at 8 k-points): 31 s on 16 vCPUs (Intel Xeon).", "r²SCAN+rVV10 single point with independent-particle optics (10 atoms, 60 k-points, 99 bands, k·p interpolation between the k-points): 1.7 min on 4 vCPUs (Intel Xeon).", "r²SCAN+rVV10 single point with independent-particle optics (10 atoms, 60 k-points, 1 k-point for the optics, 22 empty bands): 74 s on 4 vCPUs (Intel Xeon).", "Together these used 20 vCPU-minutes."]}}